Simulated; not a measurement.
{"formula": "Au3Cd5", "space_group": "I4/mcm", "property": "relaxed structure and formation energy", "method": {"name": "r²SCAN", "program": "dft", "known_error": "On alloys and other crystals with few anions or none in our tests, it missed measured formation enthalpies by 0.05 eV per atom and volumes by 1.5% on average. Its competing phases and elements may have used any of our builds. Put on one zero, their energies agreed within 0.13 meV per atom in nine of ten, but about one magnetic run in fifty ended in another state."}, "notes": ["A learned potential took the relaxation's first steps, and DFT finished it. No distortion of lower symmetry was looked for, except any that an order of spins or orbitals brings, so the crystal may be unstable against one.", "The values with spin–orbit coupling rest on a further run, with no atom moved. All the others leave it out.", "The hull is built from a list of measured and predicted phases of these elements, in the same method. Most of those were relaxed by a learned potential and then loosely by DFT, which in a few left the potential's cell as it was.", "In our tests the cohesive energies of 22 transition metals missed by 0.4 eV per atom on average, and a compound carries its elements' errors in proportion.", "The states at the Fermi level are averaged over about 0.1 eV.", "A label such as Au1 counts that element's sites, in the structure's order.", "The formation energy is relative to fcc Au and hcp Cd.", "Our list of phases has no other structure of this formula, so none was compared."], "values": {"formation_energy_eV_per_atom": -0.21, "energy_above_hull_meV_per_atom": 0, "cohesive_energy_eV_per_atom": 2.16, "band_gap_eV": 0.0, "states_at_fermi_level_per_eV_per_atom": 0.15, "unenhanced_sommerfeld_coefficient_mJ_per_K2_per_mol_of_atoms": 0.36, "density_g_per_cm3": 12.1, "volume_Å3_per_atom": 19.78, "magnetic_order": "none", "formation_energy_with_spin_orbit_eV_per_atom": -0.211, "band_gap_with_spin_orbit_eV": 0.0, "states_at_fermi_level_with_spin_orbit_per_eV_per_atom": 0.16, "dimensions_of_bonding": 3, "is_polar": false, "nearest_neighbours_Å": {"Au–Au": 2.71, "Cd–Cd": 2.71, "Au–Cd": 2.83}, "neighbours": {"Au1": "2 Au at 2.71 Å and 8 Cd at 2.91 Å", "Au2": "10 Cd at 2.83 to 3.10 Å", "Cd1": "10 Cd (2 at 2.71 and 8 at 3.38 Å) and 4 Au at 2.86 Å", "Cd2": "6 Au at 2.83 to 3.10 Å and 5 Cd (1 at 2.99, 2 at 3.21 and 2 at 3.38 Å)"}, "lowest_mixture_of_other_formulas": [{"formula": "Au2Cd3", "space_group": "P-3m1", "share_of_atoms": 0.729, "formation_energy_eV_per_atom": -0.216, "structure_is_from": "Alexandria"}, {"formula": "Au4Cd9", "space_group": "I4/mmm", "share_of_atoms": 0.271, "formation_energy_eV_per_atom": -0.188, "structure_is_from": "OQMD"}], "energy_above_that_mixture_meV_per_atom": -1}, "measured": ["Measured at an unlisted temperature: a = 10.728 Å and c = 5.352 Å (Alasafi and Schubert, Journal of the Less Common Metals, 1979; COD 1510486). The relaxed volume is 2.8% larger. In the measured cell, the relaxed fractional coordinates put every atom within 0.03 Å of its measured place.", "Measured: volume 19.25 Å³/atom (diffraction)."], "structure": {"cell": {"a": 10.8, "c": 5.428}, "sites": [["Au", "4a", 0, 0, 0.25], ["Au", "8h", 0.165, 0.665, 0], ["Cd", "4b", 0, 0.5, 0.25], ["Cd", "16k", 0.0797, 0.2247, 0]], "relaxed_in": "r²SCAN", "before_relaxation": {"source": "a measured one from the Crystallography Open Database", "space_group": "I4/mcm", "cell": {"a": 10.728, "c": 5.352}, "sites": [["Au", "4a", 0, 0, 0.25], ["Au", "8h", 0.167, 0.667, 0], ["Cd", "4b", 0, 0.5, 0.25], ["Cd", "16k", 0.0783, 0.2249, 0]]}}, "notes_on_the_results": {"notes": ["The relaxed crystal is itself among the listed phases, one from the Materials Project, and the Materials Project or the COD lists a sample in its space group.", "No lower state came from starting with parallel spins.", "Its electrons could fill whole bands, but these overlap the next by at least 1.38 eV."]}, "run_times": {"relaxation_and_ground_state": ["r²SCAN single point, 3 runs (16 atoms): from 16 s (160 k-points, light settings) to 30 s (320 k-points) on 4 vCPUs (AMD EPYC), summing to 68 s.", "r²SCAN single point, 2 runs (16 atoms, 160 k-points, spin-polarised, light settings): 11 to 12 s each on 16 vCPUs (AMD EPYC).", "r²SCAN relaxation (16 atoms, 160 k-points, 6 steps): 16 s on 16 vCPUs (AMD EPYC).", "r²SCAN single point with band energies (16 atoms, 160 k-points, bands at 82 k-points): 22 s on 16 vCPUs (AMD EPYC).", "r²SCAN single point with density of states (16 atoms, 81 k-points, 648-point k-mesh for the density of states): 18 s on 16 vCPUs (AMD EPYC).", "r²SCAN+SOC single point with density of states (16 atoms, 81 k-points, 648-point k-mesh for the density of states): 54 s on 16 vCPUs (AMD EPYC).", "Together these used 40 vCPU-minutes."]}}